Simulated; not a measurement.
{"formula": "Hf4FeRu3", "space_group": "Pmmm", "property": "altermagnetism and spin splitting", "method": {"name": "r²SCAN", "program": "dft", "known_error": "Its classing of a given order agreed with a second analysis for all 137 antiferromagnets in our tests, so it is as sure as the calculated order and structure."}, "notes": ["The values leave out spin–orbit coupling.", "The remaining notes are on the crystal's structure and ground state.", "r²SCAN puts the magnetic metals Cr, Fe and Co too low in energy beside many of their compounds, so one that has been made can seem unstable, most of all where that element is among its competing phases.", "r²SCAN can give a metal moments that are too large, or that the real one lacks, and can choose the wrong order."], "structure": {"cell": {"a": 3.22, "b": 4.535, "c": 9.066}, "sites": [["Hf", "1a", 0, 0, 0], ["Hf", "1c", 0, 0, 0.5], ["Hf", "2r", 0, 0.5, 0.2447], ["Fe", "1f", 0.5, 0.5, 0], ["Ru", "1h", 0.5, 0.5, 0.5], ["Ru", "2s", 0.5, 0, 0.2489]], "relaxed_in": "r²SCAN", "starting_structure": "a calculated one from the Alexandria database"}, "values": {"is_altermagnet": false, "largest_spin_moment_within_a_sphere_μB": 1.08}, "ground_state": {"method": "r²SCAN", "program": "dft", "energy_above_hull_meV_per_atom": 22, "magnetic_order": "antiferromagnetic"}, "notes_on_the_results": {"notes": ["In the calculated order, spins are parallel out to 3.22 Å, and opposed in all of the Fe–Fe pairs at 4.54 Å and in all at 5.56 Å. The real crystal's pattern can be another.", "It isn't an altermagnet, since a translation takes one spin's atoms to the other's, which makes the two spins' bands the same at every k-point. None of the orders that were searched is one."]}}